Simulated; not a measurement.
{"formula": "KNH2SeO3", "space_group": "P2_1/c", "property": "relaxed structure and formation energy", "method": {"name": "r²SCAN+rVV10", "program": "dft", "known_error": "On layered crystals in our tests, it missed measured formation enthalpies by 0.08 eV per atom and volumes by 1.9% on average. Its competing phases and elements may have used any of our builds. Put on one zero, their energies agreed within 0.13 meV per atom in nine of ten, but about one magnetic run in fifty ended in another state."}, "notes": ["The hull is built from a list of measured and predicted phases of these elements, in the same method. Most of those were relaxed by a learned potential and then loosely by DFT, which in a few left the potential's cell as it was.", "The formation energy leaves out zero-point energy, which matters with so much hydrogen, and in our tests those of compounds rich in N–H bonds lay 0.06 to 0.19 eV per atom below their measured enthalpies.", "A label such as H1 counts that element's sites, in the structure's order.", "Our list of phases has no other structure of this formula, so none was compared.", "The gap in r²SCAN+rVV10 is typically 20 to 30% too narrow, by our tests."], "structure": {"cell": {"a": 7.827, "b": 7.229, "c": 7.454, "beta": 97.47}, "sites": [["K", "4e", 0.1522, 0.1283, 0.3897], ["N", "4e", 0.4342, 0.733, 0.9054], ["H", "4e", 0.4094, 0.6543, 0.7899], ["H", "4e", 0.4616, 0.1827, 0.1056], ["Se", "4e", 0.2532, 0.6133, 0.4076], ["O", "4e", 0.0857, 0.7479, 0.3998], ["O", "4e", 0.2346, 0.0361, 0.7419], ["O", "4e", 0.2958, -0.0018, 0.1007]], "relaxed_in": "r²SCAN+rVV10", "before_relaxation": {"source": "a measured one from the Crystallography Open Database", "space_group": "P2_1/c", "cell": {"a": 8.075, "b": 7.306, "c": 7.533, "beta": 96.65}, "sites": [["K", "4e", 0.147, 0.1249, 0.3855], ["N", "4e", 0.4238, 0.7434, 0.894], ["H", "4e", 0.4062, 0.6875, 0.7812], ["H", "4e", 0.4797, 0.1887, 0.1251], ["Se", "4e", 0.2492, 0.6069, 0.4047], ["O", "4e", 0.0894, 0.7415, 0.4033], ["O", "4e", 0.2264, 0.0396, 0.7407], ["O", "4e", 0.295, 0.002, 0.0935]]}}, "values": {"formation_energy_eV_per_atom": -0.877, "energy_above_hull_meV_per_atom": 237, "cohesive_energy_eV_per_atom": 3.58, "band_gap_eV": 4.62, "gap_is_direct": false, "least_direct_gap_eV": 4.66, "density_g_per_cm3": 2.89, "volume_Å3_per_atom": 13.07, "magnetic_order": "none", "dimensions_of_bonding": 2, "is_polar": false, "nearest_neighbours_Å": {"N–H": 1.03, "Se–O": 1.63, "K–O": 2.7}, "neighbours": {"K": "8 O (6 at 2.70 to 2.80 and 2 at 3.25 to 3.28 Å) and 2 N at 3.41 and 3.48 Å", "N": "2 H at 1.03 Å (109° apart), 1 Se at 1.80 Å and 2 K at 3.41 and 3.48 Å", "H1 and H2": "1 N at 1.03 Å, facing 1 O at 1.86 to 1.92 Å (N–H···O 162 to 169°)", "Se": "3 O (2 at 1.63 and 1 at 1.65 Å) and 1 N at 1.80 Å [SeO₃N tetrahedron, angles 104 to 113°]", "O1": "1 Se at 1.63 Å and 3 K (1 at 2.74 and 2 at 2.80 Å)", "O2": "1 Se at 1.63 Å and 3 K (1 at 2.70, 1 at 2.77 and 1 at 3.28 Å)", "O3": "1 Se at 1.65 Å and 2 K at 2.72 and 3.25 Å"}, "shortest_distances_of_other_pairs_Å": {"K–K": 3.58, "K–Se": 3.59}, "lowest_mixture_of_other_formulas": [{"formula": "KHSeO3", "space_group": "P-1", "share_of_atoms": 0.375, "formation_energy_eV_per_atom": -1.332, "structure_is_from": "the Materials Project"}, {"formula": "H2O", "space_group": "R-3", "share_of_atoms": 0.281, "formation_energy_eV_per_atom": -1.067, "structure_is_from": "the Materials Project"}, {"formula": "K2SeO3", "space_group": "P-3", "share_of_atoms": 0.188, "formation_energy_eV_per_atom": -1.645, "structure_is_by_analogy": true}, {"formula": "N2", "space_group": "P4_2/mnm", "share_of_atoms": 0.125, "formation_energy_eV_per_atom": -0.047, "structure_is_from": "the Materials Project"}, {"formula": "Se", "share_of_atoms": 0.031}], "energy_above_that_mixture_meV_per_atom": 237}, "measured": ["Measured at 298 K: a = 8.075 Å, b = 7.306 Å, c = 7.533 Å and β = 96.65° (Žák and Růžička, Acta Crystallographica C, 1992; COD 2000404). The relaxed volume is 5.3% smaller. In the measured cell, the relaxed fractional coordinates put every atom but H within 0.14 Å of its measured place, and every H within 0.26 Å. A measured place of H is often rough, above all where it was found with X-rays, which hardly see H and put it too near the atom that it is bonded to.", "Measured: volume 13.79 Å³/atom (298 K, diffraction)."], "notes_on_the_results": {"notes": ["DFT reaches this structure both by itself and after a learned potential has taken the relaxation's first steps. No distortion of lower symmetry was looked for, except any that an order of spins or orbitals brings, so the crystal may be unstable against one.", "Its volume ends 5% smaller than in the measured structure from which it began. The calculation leaves out thermal and zero-point expansion.", "The strongest bonds, judged by their lengths, form layers, and the shortest contact between those is H–O at 1.86 Å. Between atoms other than H it is N–O at 2.88 Å.", "The formation energy is relative to bcc K, N₂ molecules, H₂ molecules, trigonal Se and O₂ molecules.", "The relaxed crystal is itself among the listed phases, one from the Materials Project, and the Materials Project or the COD lists a sample in its space group.", "No moments survive from a start with parallel spins.", "The band gap is indirect, from a point near k = (0, 0.36, 0) to Γ. The least direct gap lies at Γ. Here k is in the reciprocal axes of the conventional cell."]}, "run_times": {"relaxation_and_ground_state": ["The learned potential PET-MAD, first guess at the structure, which DFT may not use (32 atoms): 19 s on 4 vCPUs (AMD EPYC).", "r²SCAN+rVV10 single point, 2 runs (32 atoms, spin-polarised): 12 s (3×3×3 k-mesh) and 12 s (24 k-points) on 16 vCPUs (AMD EPYC).", "r²SCAN+rVV10 relaxation, 4 runs (32 atoms): from 12 s (3×3×3 k-mesh, 8 steps) to 26 s (3×3×3 k-mesh, 12 steps) on 16 vCPUs (AMD EPYC), summing to 66 s.", "r²SCAN+rVV10 single point with band energies, 2 runs (32 atoms, 24 k-points): 13 s (bands at 29 k-points) and 18 s (bands at 81 k-points) on 16 vCPUs (AMD EPYC).", "Together these used 34 vCPU-minutes."]}}